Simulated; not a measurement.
{"formula": "Ru2VSi", "space_group": "Fm-3m", "property": "magnetic moments under pressure", "method": {"name": "r²SCAN, from cells of slightly less and more volume with the shape and atoms relaxed, at 0 K", "program": "dft", "known_error": "In our tests of r²SCAN on three strongly magnetic metals, the net moment's fall with pressure was within 12% of the measured one in two of them, but three times too small in YFe₂, and in 29 crystals whose d ln m/d ln V was 1 or more, another meta-GGA found no magnetic order in half, and typically differed by a factor of two in the rest."}, "notes": ["The remaining notes are on the crystal's structure and ground state.", "r²SCAN can give a metal moments that are too large, or that the real one lacks, and can choose the wrong order."], "caution": "The crystal's structure or ground state is in some doubt; see the notes after the results.", "values": {"log_moment_slope_with_log_volume": 1.21, "hydrostatic_bulk_modulus_GPa": 274}, "structure": {"cell": {"a": 5.897}, "sites": [["Ru", "8c", 0.25, 0.25, 0.25], ["V", "4a", 0, 0, 0], ["Si", "4b", 0.5, 0.5, 0.5]], "relaxed_in": "r²SCAN", "starting_structure": "a calculated one from the Materials Project"}, "ground_state": {"method": "r²SCAN", "program": "dft", "energy_above_hull_meV_per_atom": 0, "magnetic_order": "antiferromagnetic", "kind_of_order_is_decided_in_this_method": false}, "notes_on_the_results": {"notes": ["With 2% less and more volume (steps of 0.02 in ln V), and the shape and atoms relaxed, in the same magnetic order, the pressure changes by +5.73 and −5.21 GPa, which is a bulk modulus of 274 GPa.", "The integral of the spin density's size, which is 0.29 μB per atom, changes by −2.42% when squeezed and by +2.41% when stretched, so d ln m/d ln V is 1.21.", "The remaining notes are on the crystal's structure and ground state.", "The magnetic order is undecided, since the lowest states are too close to rank with confidence."]}, "run_times": {"this_property": ["r²SCAN relaxation in a fixed cell, 5 runs (8 atoms, 864 k-points, spin-polarised, 1 step): 13 to 24 s each on 16 vCPUs (Intel Xeon), summing to 86 s."]}}